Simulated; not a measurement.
{"formula": "CuV6O15", "space_group": "P-1", "property": "relaxed structure and formation energy", "method": {"name": "r²SCAN", "program": "dft", "known_error": "On oxides and halides in our tests, it missed measured formation enthalpies by 0.07 eV per atom and volumes by 1% on average. Its competing phases and elements may have used any of our builds. Put on one zero, their energies agreed within 0.13 meV per atom in nine of ten, but about one magnetic run in fifty ended in another state."}, "notes": ["The hull is built from a list of measured and predicted phases of these elements, in the same method. Most of those were relaxed by a learned potential and then loosely by DFT, which in a few left the potential's cell as it was.", "In our tests the cohesive energies of 22 transition metals missed by 0.4 eV per atom on average, and a compound carries its elements' errors in proportion.", "The states at the Fermi level are averaged over about 0.1 eV.", "A label such as V1 counts that element's sites, in the structure's order.", "The formation energy is relative to fcc Cu, bcc V and O₂ molecules.", "r²SCAN binds monovalent Cu in oxides too weakly against divalent Cu and the metal, by about 0.1 eV for each Cu atom in our test against measurement. So it makes Cu₂O unstable against CuO and Cu, though the real one is stable.", "Without a U, r²SCAN can turn an insulating oxide or halide with moments into a metal.", "r²SCAN can give a metal moments that are too large, or that the real one lacks, and can choose the wrong order."], "caution": "Some of these results are doubtful; see the notes after them.", "structure": {"cell": {"a": 7.193, "b": 7.718, "c": 10.051, "alpha": 105.76, "beta": 90.57, "gamma": 103.09}, "sites": [["Cu", "2i", 0.192, 0.033, 0.369], ["V", "2i", 0.0599, 0.2234, 0.1219], ["V", "2i", 0.138, 0.5853, 0.4079], ["V", "2i", 0.1687, 0.665, 0.0912], ["V", "2i", 0.3298, 0.324, 0.9005], ["V", "2i", 0.3566, 0.433, 0.5947], ["V", "2i", 0.4437, 0.7759, 0.8786], ["O", "1a", 0, 0, 0], ["O", "1d", 0.5, 0, 0], ["O", "2i", 0.0698, 0.1881, 0.2734], ["O", "2i", 0.0953, 0.3783, 0.9521], ["O", "2i", 0.1244, 0.5058, 0.5816], ["O", "2i", 0.1323, 0.5227, 0.2229], ["O", "2i", 0.1685, 0.8061, 0.4508], ["O", "2i", 0.1815, 0.7336, 0.9133], ["O", "2i", 0.2137, 0.8677, 0.2011], ["O", "2i", 0.2735, 0.1281, 0.7923], ["O", "2i", 0.283, 0.2109, 0.5373], ["O", "2i", 0.3165, 0.2645, 0.0804], ["O", "2i", 0.3709, 0.4801, 0.779], ["O", "2i", 0.3787, 0.5287, 0.4308], ["O", "2i", 0.4093, 0.6304, 0.0527], ["O", "2i", 0.4617, 0.8031, 0.7273]], "relaxed_in": "r²SCAN", "before_relaxation": {"source": "a calculated one from the Alexandria database", "space_group": "P1", "cell": {"a": 7.374, "b": 7.945, "c": 10.282, "alpha": 106.73, "beta": 90.32, "gamma": 103.19}, "sites": [["Cu", "1a", 0, 0, 0], ["Cu", "1a", 0.4732, 0.1167, 0.7156], ["V", "1a", 0.1081, 0.4166, 0.2566], ["V", "1a", 0.1325, 0.5029, 0.9397], ["V", "1a", 0.2141, 0.8503, 0.2268], ["V", "1a", 0.3348, 0.3035, 0.4671], ["V", "1a", 0.4128, 0.6614, 0.7543], ["V", "1a", 0.4404, 0.7414, 0.436], ["V", "1a", 0.6064, 0.4092, 0.249], ["V", "1a", 0.6262, 0.5129, 0.9413], ["V", "1a", 0.7191, 0.8536, 0.2329], ["V", "1a", 0.8336, 0.3097, 0.4641], ["V", "1a", 0.9123, 0.6417, 0.7523], ["V", "1a", 0.9434, 0.7493, 0.4453], ["O", "1a", 0.0037, 0.944, 0.558], ["O", "1a", 0.0599, 0.215, 0.139], ["O", "1a", 0.0925, 0.3444, 0.4331], ["O", "1a", 0.0944, 0.2858, 0.8887], ["O", "1a", 0.1433, 0.5662, 0.123], ["O", "1a", 0.1486, 0.5854, 0.7711], ["O", "1a", 0.1704, 0.694, 0.3877], ["O", "1a", 0.1945, 0.8838, 0.0764], ["O", "1a", 0.2746, 0.079, 0.3473], ["O", "1a", 0.3452, 0.269, 0.6179], ["O", "1a", 0.3786, 0.4639, 0.3061], ["O", "1a", 0.3985, 0.5837, 0.9257], ["O", "1a", 0.4037, 0.5944, 0.5722], ["O", "1a", 0.4557, 0.8817, 0.8006], ["O", "1a", 0.4571, 0.8146, 0.2591], ["O", "1a", 0.4789, 0.9435, 0.5533], ["O", "1a", 0.5496, 0.2128, 0.1385], ["O", "1a", 0.5525, 0.2904, 0.8814], ["O", "1a", 0.5897, 0.3425, 0.426], ["O", "1a", 0.6451, 0.5593, 0.1259], ["O", "1a", 0.6501, 0.6005, 0.7772], ["O", "1a", 0.6922, 0.7173, 0.3926], ["O", "1a", 0.7527, 0.8748, 0.0774], ["O", "1a", 0.7746, 0.0799, 0.3468], ["O", "1a", 0.8169, 0.2887, 0.6175], ["O", "1a", 0.8573, 0.4471, 0.3015], ["O", "1a", 0.8887, 0.5502, 0.9138], ["O", "1a", 0.9008, 0.5984, 0.5671], ["O", "1a", 0.9604, 0.8166, 0.2704], ["O", "1a", 0.9724, 0.8644, 0.8173]]}}, "values": {"formation_energy_eV_per_atom": -2.375, "energy_above_hull_meV_per_atom": 6, "cohesive_energy_eV_per_atom": 5.76, "band_gap_eV": 0.0, "states_at_fermi_level_per_eV_per_atom": 0.09, "unenhanced_sommerfeld_coefficient_mJ_per_K2_per_mol_of_atoms": 0.22, "density_g_per_cm3": 3.88, "volume_Å3_per_atom": 11.85, "magnetic_order": "ferrimagnetic", "kind_of_order_is_decided_in_this_method": false, "net_moment_μB_per_formula_unit": 0.35, "dimensions_of_bonding": 3, "is_polar": false, "nearest_neighbours_Å": {"V–O": 1.57, "Cu–O": 1.85}, "neighbours": {"Cu": "4 O at 1.85 to 2.10 Å [CuO₄, with angles of 85 to 155°; 1 more O at 2.83 Å]", "V1 and V6": "6 O (4 at 1.59 to 1.89 and 2 at 2.17 to 2.32 Å) [VO₆ octahedron, uneven bonds, angles 71 to 109°]", "V2 and V5": "5 O at 1.60 to 2.00 Å [distorted VO₅ square pyramid]", "V3": "6 O (1 at 1.61 and 5 at 1.84 to 2.21 Å) [VO₆ octahedron, uneven bonds, angles 77 to 103°]", "V4": "6 O (1 at 1.57, 4 at 1.86 to 1.98 and 1 at 2.38 Å) [VO₆ octahedron, uneven bonds, angles 75 to 106°]", "O1 and O2": "2 V at 1.78 Å (180° apart)", "O3 and O7": "1 V at 1.60 to 1.62 Å and 1 Cu at 2.05 to 2.10 Å (V–O–Cu 138 to 143°)", "O4": "4 V (2 at 1.87 to 1.88 and 2 at 2.21 to 2.32 Å, the nearest two 148° apart)", "O5, O8, O12 and O14": "3 V at 1.87 to 2.00 Å", "O6 and O13": "3 V (2 at 1.79 to 1.92 and 1 at 2.17 to 2.19 Å, the nearest two 133° apart)", "O9 and O11": "1 V at 1.61 Å and 1 Cu at 1.85 to 1.87 Å (V–O–Cu 138 to 153°)", "O10 and O16": "1 V at 1.57 to 1.59 Å", "O15": "4 V (2 at 1.84 to 1.86 and 2 at 2.31 to 2.38 Å, the nearest two 152° apart)"}, "shortest_distances_of_other_pairs_Å": {"V–V": 3.02, "Cu–V": 3.25, "Cu–Cu": 3.88}, "lowest_mixture_of_other_formulas": [{"formula": "V6O13", "space_group": "C2/m", "share_of_atoms": 0.432, "formation_energy_eV_per_atom": -2.591, "structure_is_from": "the Materials Project"}, {"formula": "CuV2O6", "space_group": "P-1", "share_of_atoms": 0.409, "formation_energy_eV_per_atom": -2.122, "structure_is_from": "the Materials Project"}, {"formula": "V2O5", "space_group": "P4/n", "share_of_atoms": 0.159, "formation_energy_eV_per_atom": -2.478, "structure_is_from": "our own calculations"}], "energy_above_that_mixture_meV_per_atom": 6}, "notes_on_the_results": {"notes": ["DFT reaches this structure both by itself and after a learned potential has taken the relaxation's first steps. No distortion of lower symmetry was looked for, except any that an order of spins or orbitals brings, so the crystal may be unstable against one.", "The crystal's relaxation began in space group P1 with 44 atoms in the primitive cell, and ended within 0.03 Å of the higher symmetry of space group P-1.", "Through its 4 O, Cu shares corners with 4 V. Through its 5 to 6 O, each V shares edges with 2 to 5 V, and corners with 0 to 1 Cu and 3 to 4 V (V–O–V 111 to 180°).", "The V₂O₅ in the mixture lies 12 meV per atom below a measured form, which is in space group Pmmn (COD 2020756).", "No other structure of this formula was found to lie lower.", "The magnetic order is undecided, since the lowest states are too close to rank with confidence.", "Its Fermi level lies about 0.5 eV above a gap of about 0.7 eV, with 6 electrons between them for every 44 atoms."]}, "run_times": {"relaxation_and_ground_state": ["The learned potential PET-OMat, first guess at the structure, which DFT may not use (44 atoms): 29 s on 4 vCPUs (AMD EPYC).", "r²SCAN single point, 19 runs: from 27 s (44 atoms, 60 k-points, light settings) to 4.4 min (88 atoms, 36 k-points, spin-polarised, light settings) on 16 vCPUs (AMD EPYC), summing to 23 min.", "r²SCAN relaxation, 20 runs: from 99 s (44 atoms, 72 k-points, 6 steps) to 9.1 min (88 atoms, 40 k-points, spin-polarised, 6 steps) on 16 vCPUs, summing to 86 min.", "r²SCAN relaxation (88 atoms, 96 k-points, spin-polarised, 2 steps): 6.7 min on 32 vCPUs (Intel Xeon).", "r²SCAN single point with band energies (44 atoms, 192 k-points, bands at 280 k-points, spin-polarised): 6.2 min on 16 vCPUs (AMD EPYC).", "Together these used 34 vCPU-hours."]}}